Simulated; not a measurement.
{"material": "amorphous SiO₂/largely crystalline HfO₂ with an oxide layer of 75% Sr and 25% In", "family": "dipole layers between amorphous silica and largely crystalline hafnia", "design": {"dopant": "Sr", "codopant": "In", "share": 25}, "added_cations_1e14_per_cm2": {"In": 1.81, "Sr": 5.44}, "method": "Learned potentials made this structure. NEP89 quenched the two films, and PET-MAD relaxed them, and then, with every mass set to 25 u, melted the middle of the stack at 5000 K, held it at 3200 K for 4.5 ps, cooled it to 1400 K in 9 ps and then to 100 K, and relaxed it. r²SCAN at 500 eV (PAW, Γ point, dipole correction) then relaxed it for up to 12 steps, towards 0.12 eV/Å. Atoms tagged 0 stayed where the potentials put them, and those tagged 2 moved as one body. The undoped stacks' and crystalline oxides' values were calculated beforehand in the DFT code, with the same PAW files. A threshold shift is the vacuum step of a blank, which is the same stack with a layer of HfO₂, less this stack's.", "check_against_measurements": "This method missed its check: for six elements, differences between mean shifts were 0.32 V off, where 0.25 was allowed and predicting no change gives 0.44. That supports a large change's direction, and not its size. The other quantities are unchecked. No measured shift was compared for In. Measured with Sr alone, in other stacks: the most negative of five caps of unknown dose (Kirsch et al., Applied Physics Letters, 2008), whose shifts were 0.25 to 0.6 V in size (Sivasubramani et al., VLSI Symposium 2007).", "limits": "There is no silicon channel, gate metal or fixed charge, and the layer was put at the interface by hand. The potentials have no explicit long-range electrostatics. PET-MAD's energies favour large dipoles more than r²SCAN's do, so it probably exaggerates differences between layers. The slab's free faces can set its gap. The melt's height is fixed by an assumed volume for each oxide, which the added thickness mostly repeats.", "note": "This is one small glass. Its step scatters from glass to glass by 0.6 to 1.2 V, depending on the layer, so only the mean of many is a prediction. A state's shares are as the DFT code divides it among the atoms, and another division would give other shares.", "zero_of_the_shifts": "The blank only adds HfO₂ to HfO₂, which should shift nothing, yet its vacuum step lies 0.26 ± 0.05 V from that of the stack with no layer, for an unknown cause. So the zero of these shifts is unsure by about that much, and those from the blank were mostly more negative than the measured ones.", "threshold_shift_of_all_cells_V": {"mean": -1.067, "standard_error": 0.08, "cells": 127, "mean_from_the_stack_with_no_layer": -0.805}, "r2SCAN": {"vacuum_step_hafnia_less_silica_eV": 0.474, "slab_gap_eV": 3.759, "highest_filled_state_shares": {"O": 0.95, "Si": 0.0, "Hf": 0.05, "Sr": 0.0, "In": 0.0}, "lowest_empty_state_shares": {"O": 0.66, "Si": 0.21, "Hf": 0.03, "Sr": 0.05, "In": 0.05}, "threshold_shift_V": -2.328, "largest_force_left_eV_per_angstrom": 0.067, "dopants": {"In": {"effective_coordination_number": 4.52, "oxygen_bond_angstrom": 2.101, "share_of_its_oxygens_on_Si": 0.36, "share_of_its_oxygens_on_Hf": 0.82}, "Sr": {"effective_coordination_number": 5.0, "oxygen_bond_angstrom": 2.526, "share_of_its_oxygens_on_Si": 0.72, "share_of_its_oxygens_on_Hf": 0.48}}, "Si_O_Si_bridges": 38, "oxygens_on_one_Si": 20, "O_O_bonds": 0}, "structure_from_the_learned_potentials": {"cell_angstrom": [10.5, 10.5, 29.0], "elements": "O O O O O O O O O O Si O O Si O Si O Si Si Si O O Si O Si Si O O O O O O O O O Si Si Si Si O O O O Si Si Si Si O O O O O O Si O Si Si Si O Si Si O O O Si O O O O O O O Hf O O Hf O O O Hf Hf O Hf O Hf Hf Hf Hf O Hf O O Hf O O O Hf Hf Hf O O O O O O O O O O O O Hf Hf O Hf Hf O O O Hf O O Hf O O O O O Hf O O O O O O Hf O O Hf O O O O Hf Sr Sr O O Sr O In O Sr O O O Sr O Sr O In", "tags": "00000010100110011001011100111000000101111111001101010010101110101011111111121122221111221121212211222221111222121122121111112121212212212211222211111111111111111", "positions_angstrom": [[5.554, 1.892, 6.164], [6.562, 4.452, 5.656], [10.26, 9.547, 7.601], [0.335, 1.472, 8.72], [4.855, 10.169, 7.528], [3.696, 0.195, 5.188], [4.602, 4.846, 12.976], [0.95, 10.071, 5.275], [9.237, 4.071, 13.766], [6.982, 8.707, 7.629], [5.445, 3.518, 6.458], [1.59, 1.466, 11.921], [2.706, 6.691, 13.266], [2.313, 3.588, 6.092], [0.058, 5.784, 7.867], [3.64, 7.087, 9.655], [7.128, 8.318, 15.196], [0.138, 5.9, 6.252], [1.889, 1.726, 8.324], [2.998, 1.311, 11.143], [4.656, 7.613, 8.434], [2.682, 8.287, 10.166], [10.316, 5.465, 17.663], [7.867, 3.652, 9.572], [2.177, 0.62, 5.648], [10.296, 10.442, 8.93], [4.956, 9.646, 15.253], [2.756, 1.964, 9.651], [6.528, 0.854, 10.718], [8.821, 9.131, 5.571], [3.919, 3.954, 6.0], [5.776, 3.847, 8.048], [0.394, 7.495, 5.903], [2.238, 0.575, 7.256], [6.264, 9.827, 5.388], [5.356, 10.235, 11.034], [7.304, 8.705, 6.016], [1.287, 7.39, 13.544], [0.949, 5.877, 9.244], [6.001, 4.662, 15.281], [8.829, 0.238, 9.585], [6.387, 5.708, 9.985], [4.786, 7.358, 16.313], [0.027, 4.789, 14.45], [7.601, 5.665, 6.098], [6.919, 4.729, 8.852], [8.077, 0.298, 11.091], [4.157, 1.944, 12.076], [7.612, 5.646, 7.721], [2.57, 6.08, 8.943], [9.173, 5.46, 5.652], [8.573, 1.505, 12.059], [2.057, 3.175, 7.639], [10.387, 9.056, 6.059], [0.708, 9.86, 10.101], [5.102, 0.3, 6.044], [5.539, 8.101, 15.048], [5.566, 8.991, 8.394], [0.264, 7.318, 9.813], [1.162, 8.411, 10.627], [4.199, 6.412, 12.734], [7.103, 7.134, 5.561], [0.122, 6.247, 13.684], [1.957, 2.213, 5.226], [5.262, 3.846, 14.128], [1.336, 4.87, 5.742], [5.924, 9.103, 9.961], [5.178, 7.337, 13.63], [4.248, 6.606, 11.104], [9.012, 4.742, 18.353], [0.858, 8.252, 12.191], [8.252, 9.327, 11.689], [4.882, 0.785, 13.925], [1.533, 1.518, 16.019], [1.209, 7.109, 20.233], [1.336, 7.16, 22.28], [6.834, 1.351, 17.838], [6.92, 0.885, 14.626], [8.335, 5.794, 23.756], [10.086, 4.495, 23.385], [4.838, 1.911, 22.283], [4.838, 5.791, 23.752], [10.043, 8.054, 19.472], [6.456, 3.103, 13.268], [8.104, 2.862, 18.177], [8.236, 2.346, 13.965], [6.584, 9.744, 23.382], [6.588, 4.498, 23.383], [6.538, 4.031, 18.696], [5.074, 8.022, 18.467], [6.584, 8.271, 21.99], [3.765, 4.804, 18.198], [1.335, 1.909, 22.284], [0.963, 9.647, 19.387], [1.334, 8.6, 23.805], [8.334, 0.542, 23.759], [6.95, 5.705, 19.691], [10.122, 0.701, 19.739], [10.084, 9.745, 23.383], [3.087, 3.02, 21.998], [10.086, 3.021, 21.997], [8.333, 8.6, 23.802], [4.839, 3.351, 23.809], [4.97, 6.652, 20.059], [8.239, 1.81, 20.065], [8.394, 7.008, 20.182], [4.255, 2.695, 14.656], [4.832, 0.542, 23.755], [10.086, 8.271, 21.993], [3.086, 8.272, 21.993], [0.704, 4.78, 10.311], [8.335, 7.159, 22.277], [10.086, 1.266, 16.239], [3.076, 7.74, 18.393], [4.835, 7.159, 22.278], [3.087, 4.495, 23.385], [10.078, 1.955, 18.151], [1.336, 5.79, 23.753], [1.092, 8.398, 14.738], [6.318, 0.407, 19.619], [1.204, 5.043, 18.432], [1.488, 1.576, 20.16], [2.756, 6.078, 19.411], [6.557, 6.665, 18.042], [8.336, 3.352, 23.809], [8.852, 9.689, 19.475], [10.083, 5.742, 21.797], [2.969, 0.371, 14.094], [8.336, 1.908, 22.284], [4.758, 9.436, 19.953], [1.335, 3.349, 23.812], [3.078, 0.493, 21.798], [10.175, 1.402, 14.178], [3.086, 5.744, 21.798], [10.081, 0.493, 21.799], [2.914, 10.394, 19.775], [4.835, 8.599, 23.806], [6.583, 0.493, 21.798], [1.687, 1.901, 13.986], [9.235, 10.044, 16.256], [1.333, 0.54, 23.757], [6.587, 5.743, 21.795], [6.588, 3.022, 21.995], [3.084, 9.746, 23.383], [2.386, 2.764, 18.024], [9.178, 8.888, 14.064], [4.818, 1.555, 20.15], [1.337, 3.874, 14.163], [9.931, 2.97, 10.638], [3.829, 10.489, 10.575], [7.117, 10.222, 16.361], [8.551, 2.578, 16.085], [2.623, 9.502, 16.181], [5.43, 9.894, 12.566], [3.23, 0.473, 18.017], [10.403, 5.022, 16.072], [8.037, 7.472, 10.056], [10.131, 7.081, 17.782], [5.765, 3.364, 10.997], [6.369, 9.449, 18.088], [5.347, 5.233, 17.042]]}, "structure_after_r2SCAN": {"cell_angstrom": [10.5, 10.5, 29.0], "elements": "O O O O O O O O O O Si O O Si O Si O Si Si Si O O Si O Si Si O O O O O O O O O Si Si Si Si O O O O Si Si Si Si O O O O O O Si O Si Si Si O Si Si O O O Si O O O O O O O Hf O O Hf O O O Hf Hf O Hf O Hf Hf Hf Hf O Hf O O Hf O O O Hf Hf Hf O O O O O O O O O O O O Hf Hf O Hf Hf O O O Hf O O Hf O O O O O Hf O O O O O O Hf O O Hf O O O O Hf Sr Sr O O Sr O In O Sr O O O Sr O Sr O In", "tags": "00000010100110011001011100111000000101111111001101010010101110101011111111121122221111221121212211222221111222121122121111112121212212212211222211111111111111111", "positions_angstrom": [[5.554, 1.892, 6.164], [6.562, 4.452, 5.656], [10.26, 9.547, 7.601], [0.335, 1.472, 8.72], [4.855, 10.169, 7.528], [3.696, 0.195, 5.188], [4.582, 4.744, 12.959], [0.95, 10.071, 5.275], [9.279, 3.899, 13.587], [6.982, 8.707, 7.629], [5.445, 3.518, 6.458], [1.577, 1.354, 11.86], [2.706, 6.632, 13.243], [2.313, 3.588, 6.092], [0.058, 5.784, 7.867], [3.643, 7.05, 9.636], [7.102, 8.183, 15.171], [0.138, 5.9, 6.252], [1.889, 1.726, 8.324], [2.998, 1.256, 11.115], [4.656, 7.613, 8.434], [2.696, 8.245, 10.177], [10.366, 5.202, 17.476], [7.87, 3.665, 9.588], [2.177, 0.62, 5.648], [10.296, 10.442, 8.93], [4.922, 9.514, 15.194], [2.786, 1.944, 9.634], [6.52, 0.829, 10.683], [8.821, 9.131, 5.571], [3.919, 3.954, 6.0], [5.776, 3.847, 8.048], [0.394, 7.495, 5.903], [2.238, 0.575, 7.256], [6.264, 9.827, 5.388], [5.354, 10.21, 11.012], [7.304, 8.705, 6.016], [1.253, 7.275, 13.482], [0.982, 5.834, 9.218], [6.054, 4.613, 15.21], [8.815, 0.205, 9.552], [6.376, 5.71, 9.972], [4.717, 7.226, 16.247], [0.072, 4.627, 14.261], [7.601, 5.665, 6.098], [6.919, 4.729, 8.852], [8.063, 0.248, 11.05], [4.146, 1.87, 12.075], [7.612, 5.646, 7.721], [2.583, 6.075, 8.872], [9.173, 5.46, 5.652], [8.578, 1.409, 12.036], [2.057, 3.175, 7.639], [10.387, 9.056, 6.059], [0.705, 9.809, 10.073], [5.102, 0.3, 6.044], [5.517, 7.974, 15.012], [5.566, 8.991, 8.394], [0.291, 7.245, 9.834], [1.17, 8.37, 10.617], [4.186, 6.314, 12.704], [7.103, 7.134, 5.561], [0.148, 6.078, 13.485], [1.957, 2.213, 5.226], [5.307, 3.756, 14.088], [1.336, 4.87, 5.742], [5.937, 9.078, 9.953], [5.191, 7.238, 13.568], [4.215, 6.487, 11.07], [9.142, 4.354, 18.097], [0.861, 8.227, 12.179], [8.225, 9.268, 11.633], [4.874, 0.671, 13.924], [1.534, 1.43, 15.99], [1.088, 6.736, 20.195], [1.218, 6.804, 22.258], [6.778, 1.171, 17.77], [6.929, 0.722, 14.568], [8.218, 5.439, 23.734], [9.968, 4.139, 23.363], [4.72, 1.555, 22.261], [4.72, 5.436, 23.73], [9.906, 7.677, 19.436], [6.491, 3.032, 13.207], [8.1, 2.622, 18.172], [8.227, 2.204, 13.96], [6.466, 9.388, 23.36], [6.471, 4.143, 23.361], [6.557, 3.832, 18.645], [4.982, 7.845, 18.439], [6.466, 7.916, 21.968], [3.799, 4.595, 18.184], [1.217, 1.554, 22.262], [0.816, 9.257, 19.412], [1.217, 8.244, 23.783], [8.216, 0.186, 23.737], [6.704, 5.471, 19.711], [9.996, 0.328, 19.722], [9.966, 9.39, 23.361], [2.969, 2.665, 21.976], [9.968, 2.666, 21.975], [8.215, 8.245, 23.78], [4.721, 2.996, 23.787], [4.82, 6.422, 20.052], [8.134, 1.488, 20.04], [8.268, 6.62, 20.149], [4.358, 2.587, 14.677], [4.714, 0.186, 23.733], [9.968, 7.915, 21.971], [2.968, 7.917, 21.971], [0.799, 4.68, 10.233], [8.217, 6.804, 22.256], [10.094, 1.094, 16.228], [2.976, 7.58, 18.419], [4.717, 6.804, 22.256], [2.969, 4.139, 23.363], [10.001, 1.606, 18.157], [1.219, 5.435, 23.731], [1.0, 8.214, 14.718], [6.204, 0.206, 19.583], [1.258, 4.805, 18.245], [1.388, 1.186, 20.129], [2.685, 5.848, 19.355], [6.451, 6.489, 18.045], [8.219, 2.996, 23.787], [8.729, 9.328, 19.411], [9.965, 5.387, 21.775], [2.952, 0.242, 14.045], [8.218, 1.553, 22.262], [4.692, 9.195, 19.959], [1.217, 2.993, 23.79], [2.96, 0.138, 21.776], [10.158, 1.195, 14.136], [2.968, 5.388, 21.776], [9.964, 0.137, 21.777], [2.742, 9.965, 19.772], [4.718, 8.244, 23.784], [6.465, 0.138, 21.776], [1.629, 1.727, 13.947], [9.229, 9.879, 16.218], [1.215, 0.185, 23.735], [6.47, 5.388, 21.773], [6.471, 2.666, 21.973], [2.966, 9.391, 23.361], [2.499, 2.454, 18.136], [9.135, 8.837, 14.006], [4.743, 1.363, 20.103], [1.373, 3.712, 13.938], [9.92, 3.004, 10.781], [3.832, 10.448, 10.534], [7.116, 10.062, 16.348], [8.568, 2.391, 16.026], [2.607, 9.261, 16.118], [5.427, 9.835, 12.53], [3.101, 0.105, 18.038], [10.483, 4.877, 15.864], [8.037, 7.447, 10.044], [10.085, 6.793, 17.706], [5.702, 3.343, 10.963], [6.198, 9.304, 17.999], [5.325, 5.064, 16.976]]}, "run_times": ["melt and quench of 2 cells with the learned potential PET-MAD, 64 runs (161 atoms): 3,834 to 8,552 s each on 4 vCPUs (AMD EPYC).", "r²SCAN relaxation, 128 runs (161 atoms): 103 to 1,333 s each on 16 vCPUs (AMD EPYC, Intel Xeon).", "HSE06 single point, 4 runs (161 atoms): 414 to 574 s each on 16 vCPUs (AMD EPYC)."]}